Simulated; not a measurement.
{"formula": "KBS2", "space_group": "R-3c", "property": "elastic stiffness", "method": {"name": "r²SCAN, from the stresses under strains of about 1% with the atoms relaxed, at 0 K", "program": "dft", "known_error": "In our tests of r²SCAN on semiconductors and insulators without moments, the bulk modulus was typically 6% from the measured one (167 crystals), and the shear modulus 4%, mostly too high (57)."}, "notes": ["The constants are the independent ones, in Voigt's notation, with x along a and y in the plane of a and b.", "The first three moduli are a polycrystal's, as Hill's means of Reuss's and Voigt's bounds, and they give the sound speeds and the Debye temperature. The hydrostatic bulk modulus is a single crystal's, in the limit of zero pressure. The minimum conductivity is Cahill's estimate of what vibrations alone would carry in the same solid fully disordered, at high temperature, and isn't the crystal's.", "An elastically stable crystal can still have unstable vibrations.", "The remaining notes are on the crystal's structure and ground state.", "The gap in r²SCAN is typically 20 to 30% too narrow, by our tests."], "structure": {"cell": {"a": 15.622, "c": 8.484}, "sites": [["K", "18e", 0.4509, 0, 0.25], ["B", "18e", 0.1152, 0, 0.25], ["S", "18e", 0.2285, 0, 0.25], ["S", "18e", 0.8806, 0, 0.25]], "relaxed_in": "r²SCAN", "starting_structure": "a measured one from the Crystallography Open Database"}, "values": {"bulk_modulus_GPa": 17.9, "shear_modulus_GPa": 6.3, "young_modulus_GPa": 16.9, "poisson_ratio": 0.34, "elastically_stable": true, "elastic_constants_GPa": {"C11": 34.0, "C12": 18.8, "C13": 11.9, "C33": 19.0, "C44": 5.3, "C14": -1.4}, "density_g_per_cm3": 1.9, "hydrostatic_bulk_modulus_GPa": 16.7, "bulk_modulus_bounds_GPa": [16.7, 19.1], "shear_modulus_bounds_GPa": [6.0, 6.6], "universal_anisotropy_index": 0.66, "bulk_over_shear_modulus": 2.85, "young_moduli_along_x_y_z_GPa": [20.9, 20.9, 13.6], "linear_compressibilities_along_x_y_z_per_TPa": [9.86, 9.86, 40.3], "longitudinal_sound_speed_km_per_s": 3.72, "transverse_sound_speed_km_per_s": 1.82, "mean_sound_speed_km_per_s": 2.04, "debye_temperature_K": 208, "minimum_lattice_thermal_conductivity_W_per_m_K": 0.48}, "ground_state": {"method": "r²SCAN", "program": "dft", "energy_above_hull_meV_per_atom": 0, "magnetic_order": "none"}, "run_times": {"this_property": ["r²SCAN relaxation in a fixed cell for the elastic constants, 5 runs (24 atoms, 32 k-points): from 10 s (3 steps) to 25 s (6 steps) on 16 vCPUs (AMD EPYC), summing to 1.7 min."]}}